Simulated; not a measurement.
{"formula": "C10H12BrNO3S", "space_group": "P2_1", "property": "Bader charges", "method": {"name": "r²SCAN+rVV10, with Bader's analysis of the density", "program": "our DFT code", "known_error": "In our tests on over 100 crystals, our DFT code's and VASP's mean charges of an element differed by 0.01 e in the median, and by about 0.3 e at most, in perchlorates, where our DFT code's match a calculation with all the electrons."}, "notes": ["Sites are numbered by element in the order of the structure's list, and are given only where an element's atoms differ by 0.05 e or more.", "A Bader charge is not an oxidation state: in a salt it's usually smaller, and in an alloy it also counts how the atoms share the space.", "Our own script averages the atoms' charges, and gives any maximum of the density on a bond between two like atoms of a non-metal or metalloid to those atoms.", "The remaining notes are on the crystal's structure and ground state.", "In a crystal of molecules, the gap in r²SCAN+rVV10 was typically 35 to 45% narrower than by G₀W₀ in our tests."], "values": {"mean_charges_e": {"C": 0.13, "H": 0.07, "O": -1.3, "N": -1.36, "S": 3.17, "Br": -0.04}, "charges_of_unlike_sites_e": {"C1": -0.02, "C2": 0.31, "C3": 0.5, "C4": 0.01, "C5": -0.21, "C6": -0.13, "C7": 0.0, "C8": 0.32, "C9": 0.51, "C10": 0.02, "H1": 0.05, "H2": 0.1, "H3": 0.07, "H4": 0.07, "H5": 0.09, "H6": 0.02, "H7": 0.04, "H8": 0.08, "H9": 0.12, "H10": 0.04, "H11": 0.08, "H12": 0.05, "O1": -1.39, "O2": -1.38, "O3": -1.11}, "mean_basin_volumes_Å3": {"C": 9.8, "H": 6.4, "O": 16.9, "N": 11.6, "S": 5.5, "Br": 34.8}}, "structure": {"cell": {"a": 6.144, "b": 8.1, "c": 11.365, "beta": 94.37}, "sites": [["C", "2a", 0.0233, 0, 0.0285], ["C", "2a", 0.0319, 0.2207, 0.3025], ["C", "2a", 0.081, 0.3423, 0.4026], ["C", "2a", 0.1225, 0.0113, 0.9228], ["C", "2a", 0.1308, 0.9182, 0.1241], ["C", "2a", 0.3285, 0.9421, 0.9158], ["C", "2a", 0.3378, 0.8513, 0.1163], ["C", "2a", 0.3354, 0.053, 0.3852], ["C", "2a", 0.3702, 0.1802, 0.4827], ["C", "2a", 0.4376, 0.8628, 0.0113], ["H", "2a", -0.0169, 0.3112, 0.4763], ["H", "2a", 0.0397, 0.0714, 0.8468], ["H", "2a", 0.043, 0.4677, 0.3729], ["H", "2a", 0.143, 0.7174, 0.7211], ["H", "2a", 0.1376, 0.5522, 0.9641], ["H", "2a", 0.1175, 0.2575, 0.2252], ["H", "2a", 0.2766, 0.1466, 0.5576], ["H", "2a", 0.3783, 0.9311, 0.4196], ["H", "2a", 0.4205, 0.7896, 0.1913], ["H", "2a", 0.4388, 0.0816, 0.3133], ["H", "2a", 0.4019, 0.3101, 0.9958], ["H", "2a", 0.4566, 0.6851, 0.4876], ["O", "2a", 0.0943, 0.7525, 0.3165], ["O", "2a", 0.2202, 0.4249, 0.7628], ["O", "2a", 0.3067, 0.3409, 0.4423], ["N", "2a", 0.103, 0.0557, 0.3429], ["S", "2a", 0.0111, 0.9014, 0.2601], ["Br", "2a", 0.466, 0.9502, 0.772]], "relaxed_in": "r²SCAN+rVV10", "starting_structure": "a measured one from the Crystallography Open Database"}, "ground_state": {"method": "r²SCAN+rVV10", "program": "our DFT code", "energy_above_hull_meV_per_atom": 282, "magnetic_order": "none"}, "notes_on_the_results": {"notes": ["The remaining notes are on the crystal's structure and ground state.", "Its volume ends 7% smaller than in the measured structure from which it began. The calculation leaves out thermal and zero-point expansion."]}, "run_times": {"this_property": ["Our DFT code, r²SCAN+rVV10 single point with Bader charges (56 atoms, 72 k-points): 39 s on 16 vCPUs (AMD EPYC)."]}}